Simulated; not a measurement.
{"fragment": "Al(dmap)Cl", "formula": "AlC5H12NOCl", "abbreviations": {"dmap": "1-dimethylamino-2-propoxide, C5H12NO"}, "face": "θ-CuAl₂(001)", "about": "Part of a network of reactions for the thermal atomic layer deposition of CuAl2 on itself. The slab was cut from the crystal at rev-vdW-DF2's lattice (a = 6.044, c = 4.870 Å), and is 7.1 Å thick, with its lowest 55% of atoms held and Al outermost. In rev-vdW-DF2 it had the lowest surface energy of 29 endings of 9 low-index faces that aren't polar, each in its smallest cell, at chemical potentials midway between those of the film's equilibria with its two neighbouring solids. In rev-vdW-DF2's tests of this slab with Cl, CO and an adatom, a finer k-mesh than the energies' moved an energy of adsorption by up to 0.07 eV (5.8%), a wider cell (where the site was the same) by 0.02 eV (1.8%), and more held layers by 0.10 eV (8.0%), where the percentages are of those energies' mean size. The film is taken to be this form of the crystal, though it may grow in another, or be amorphous.", "method": "Plane-wave PAW DFT. rev-vdW-DF2 made the structures and vibrations, from starts that learned potentials proposed, and r²SCAN+rVV10, optB88-vdW and RPBE are single points on those structures. optB88-vdW is close kin to rev-vdW-DF2, so their agreement shows little, and RPBE has no dispersion, so it binds large fragments too weakly. A star marks what is adsorbed. Each fragment is alone in its cell on a clean face, where a film that grows is crowded and rough. Energies are electronic, with no zero-point energy unless they say so. The slab is Al64Cu24, with its lowest 48 atoms held, in a cell of 1.46 nm² by 27.5 Å, with a dipole correction. Its k-mesh is 3×3 for structures and 3×3 for energies, which are extrapolated from a Gaussian smearing of 0.2 eV. Each energy had a search for lower electronic states. rev-vdW-DF2's also tested for a magnet, and the other methods have spin only where it found one. Free molecules and solids were relaxed in rev-vdW-DF2 too, in cells and meshes of their own, and each method has one cutoff for them and the slab. Atoms count as bonded within 1.22 times the sum of their covalent radii plus 0.1 Å, and hollows of different stacking aren't told apart. Wavenumbers are with the slab held still, so by the reduced mass the stretch of a bond to one of its atoms is too low, by up to about half where that atom is much the lighter.", "search": "The learned potential PET-MAD relaxed 112 starts, which were made by docking it at random sites. It then tried 96 changes to the lowest. Another learned potential relaxed 144 more starts. DFT relaxed 5 of the proposed structures.", "known_errors": ["Against 9 binding energies of H, O and small molecules on Ru, Rh and Ir, derived from measurements, the mean absolute error was 0.33 eV (29% of the mean size) in rev-vdW-DF2, 0.49 (43%) in r²SCAN+rVV10, 0.33 (29%) in optB88-vdW and 0.29 (25%) in RPBE. In rev-vdW-DF2, all of them were too strong. RPBE's error is mostly that of NH₃ and two alkanes, which it binds too weakly or not at all. In rev-vdW-DF2, 7 differences between them of over 0.2 eV (0.61 on average) were 25% off, and 100% had the right sign. So rev-vdW-DF2 missed our pass mark (0.2 eV and 25%, with differences under 50% off and 85% right in sign). Trends between faces are barely tested. No measured case had a halogen, a precursor or a large ligand, or was on Mo or a compound.", "In all 26 whole reactions that were checked against tabulated enthalpies (of metal halides, carbonyls and RuO₄), all four methods put the way from the gaseous precursor to the film too far uphill, by a mean 1.6 to 1.9 eV a molecule (47% to 57% of the mean size). Their spread doesn't show this error, and how it's shared among the steps is unknown.", "A random 75 early fragments were searched again, about three times as hard and from another seed. In rev-vdW-DF2 that found a state over 0.1 eV lower (3% of a mean formation energy) in 6 of them, by at most 0.8 eV. The larger ones among them had had about 50 to 65 starts on PET-MAD, where later ones have 112."], "first_starts_that_became_something_else_on_PET-MAD": {"Al(dmap)* + Cl*": 2}, "formation_energy_eV": {"reaction": "Al(solid) + 5 CH4(g) + H2O(g) + NH3(g) + HCl(g) → Al(dmap)Cl* + 7 H2(g)", "rev-vdW-DF2": 0.36, "r²SCAN+rVV10": 0.74, "optB88-vdW": -0.04, "RPBE": 2.85, "range": "2.89 eV, 290% of their mean size (0.78 eV without RPBE)", "signs": "differ"}, "in_rev-vdW-DF2": {"bonded": "Al to 3 Al; O to 1 Al", "bonds_to_the_slab_Å": {"Al1–Al(s)": [2.58, 2.91, 3.0], "O8–Al(s)": [1.9]}, "own_bonds_Å": {"C2–C6": 1.52, "Al1–O8": 1.87, "C6–O8": 1.45, "C6–C9": 1.53, "Al1–N12": 2.1, "C9–N12": 1.49, "N12–C13": 1.48, "N12–C17": 1.48, "Al1–Cl21": 2.19}, "bader_charge_e": -0.62, "bader_charges_e": {"Al1": 1.21, "C2": 0.02, "C6": 0.46, "O8": -1.44, "C9": 0.28, "N12": -1.11, "C13": 0.3, "C17": 0.27, "Cl21": -0.84}, "work_function_eV": {"clean": 4.06, "with_it": 3.12}, "largest_move_of_a_slab_atom_Å": 0.4, "poses_and_their_eV_above_it_on_the_structures_mesh": [["Al to 3 Al; O to 1 Al", 0.0], ["Al to 3 Al; O to 1 Al", 0.09], ["Al to 4 Al and 1 Cu; O to 1 Al; Cl to 1 Al", 0.12], ["Al to 3 Al; O to 1 Al; Cl to 1 Al", 0.13], ["Al to 4 Al and 1 Cu; O to 1 Al; Cl to 1 Al", 0.19]], "structure_Å": "Al1 0.00 0.00 2.38; C2 0.07 3.86 3.51; H3 -0.96 3.58 3.81; H4 0.54 4.42 4.33; H5 0.01 4.52 2.63; C6 0.87 2.61 3.19; H7 1.87 2.90 2.81; O8 0.22 1.84 2.15; C9 0.99 1.68 4.40; H10 1.74 2.07 5.11; H11 0.02 1.61 4.90; N12 1.35 0.31 3.96; C13 1.22 -0.65 5.08; H14 1.42 -1.66 4.71; H15 1.93 -0.41 5.88; H16 0.19 -0.61 5.47; C17 2.74 0.26 3.44; H18 2.97 -0.77 3.13; H19 3.45 0.57 4.23; H20 2.85 0.91 2.57; Cl21 -1.80 -0.36 3.57; Al(s) -1.71 0.00 -0.07; Al(s) 0.18 1.97 0.25; Al(s) 0.99 -1.20 0.33"}, "run_times": ["a search for a fragment's poses with the learned potential PET-MAD (109 atoms): 496 s on 16 vCPUs (AMD EPYC).", "relaxations with a learned potential, and not DFT (109 atoms): 37 s on one shared H100.", "rev-vdW-DF2 relaxation of a slab, 6 runs (88 to 109 atoms): 45 to 454 s each on 16 vCPUs (AMD EPYC).", "rev-vdW-DF2 single point on a slab, with a search for lower electronic states, 3 runs (88 to 109 atoms): 40 to 265 s each on 16 vCPUs (AMD EPYC).", "r²SCAN+rVV10 single point on a slab, with a search for lower electronic states, 2 runs (88 to 109 atoms): 124 to 317 s each on 16 vCPUs (AMD EPYC, Intel Xeon).", "optB88-vdW single point on a slab, with a search for lower electronic states, 2 runs (88 to 109 atoms): 56 to 374 s each on 16 vCPUs (AMD EPYC, Intel Xeon).", "RPBE single point on a slab, with a search for lower electronic states, 2 runs (88 to 109 atoms): 32 to 173 s each on 16 vCPUs (AMD EPYC, Intel Xeon).", "rev-vdW-DF2 force constants of an adsorbate by finite differences in the DFT code, 4 runs (109 atoms): 950 to 2,935 s each on 16 vCPUs (AMD EPYC, Intel Xeon)."]}